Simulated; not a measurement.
{"material": "HfO2 with Sc on 9.38% of the cation sites and V on 9.38% of the cation sites, stress-free", "series": ["Fluorite oxides with 3 Sc on cation sites and 3 V on cation sites, in a cell of 32 formula units, stress-free: the host changes", "HfO2 with 3 X on cation sites and 3 V on cation sites, in a cell of 32 formula units, stress-free: the element X changes", "HfO2 with n Sc on cation sites and n V on cation sites, in a cell of 32 formula units, stress-free: the number n changes"], "method": "Plane-wave PAW DFT in our DFT code, with static nuclei, in a neutral periodic cell of 32 formula units, Hf26Sc3V3O64. Structures were searched with the learned potential PET-MAD, which also proposed the steps, and relaxed on r²SCAN+rVV10's forces at the k-point (¼, ¼, ¼). Values in r²SCAN, PBEsol and LDA are each relaxed again in that functional, on its own lattice, and HSE06's are single points on the r²SCAN+rVV10 structures. Energies, gaps and charges are taken on four k-points that include Γ, after a search for lower electronic states, which also tries spin in the main method, and in the others if the gap is narrow. A gap is between the last filled and the first empty level there, a defect's included. The smooth cutoff is centred at 570 eV, or 510 eV in HSE06. The cell's edges are free and its angles held. The polar phase's long axis is a, its polar and spacer layers alternate along b, and its polar axis is c. Space groups are those of the pure oxides. The starting state was tested for a plateau by relaxing its atoms further, towards 0.001 eV/Å, and then its cell if they moved, and any fall of over 0.5 meV per formula unit was kept. The reversed states and any minimum on a route weren't tested so. The cations are in one fixed quasi-random arrangement. Coordinations are Hoppe's effective ones, with their weighted bond lengths. The dopants' and vacancies' sites aren't searched again in the reversed state, so it can differ in energy. Uniform reversal is a climbing elastic band on which the rows of anions along c are held in step, as is the ions' net shift along a and b. The atoms are otherwise free. A barrier is its top over the starting state. That top wasn't tested for a second unstable direction, so a lower way may lie beside it. The polarisation is half the charge that a reversal moves along c, by Berry phases. Those phases, and the images' and the reversed state's energies, are at (¼, ¼, ¼). The steepest slope is the field along c at which the band's own path would run downhill throughout. Nothing is relaxed in a field, so it only estimates the intrinsic coercive field. Real films switch by nuclei and moving walls, at lower fields. The free path holds no atoms, and its barrier depends on the cell's size. It was searched with PET-MAD, on which its way between the saddles rests. The other methods have only the saddle that is highest in the main one.", "known_errors": ["The checks against measurements give mean differences, for r²SCAN+rVV10 unless another method is named. Our marks were set beforehand. A value's is in brackets, and changes between compositions or stresses have to be within 50% of their size, with 80% going the right way.", "The polarisation by the tetragonal route, against spontaneous ones inferred from Y-doped HfO2 films: 12% off on 3 values (mark 20%). This met our marks.", "That polarisation, against √3 times the remanent one of (111) HfO2 films with Ce, Y or Zr: 2.1 times as large on 5 values (mark 20%); the changes are 46% off; 2 of 2 go the right way. This missed our marks. A remanent value counts only the part of a film that is polar and switches.", "The steepest slope of a uniform reversal's energy against its polarisation, on the route where it's least, against the coercive fields along c of (111) HfO2 films with Ce, Y or Zr: 7.7 times as large on 5 values (mark 50%). This missed our marks. Films switch by nuclei and moving walls.", "Barriers have no measured values. Other dopants weren't checked, nor the effects of vacancies or strain.", "VASP's r²SCAN+rVV10 differs by 4% on 22 barriers (of 74 meV per formula unit on average).", "In undoped crystals, on 24 barriers (of 106 meV per formula unit on average), the differences from the RPA are 5% for r²SCAN+rVV10, 7% for r²SCAN, 5% for PBEsol, 9% for LDA and 12% for HSE06.", "The free path is searched twice, the second time harder, and the lower sound one is kept. ", "Our DFT code warns that the Berry phases' mesh is coarse, but 2×2×4 k-points changed 15 polarisations by 0.3% at most.", "Another quasi-random arrangement of the dopants changed 48 uniform barriers by 11% on average, and 37 meV per formula unit at most."], "doubts": ["Some of these results are doubtful; see the notes after them."], "starting_state": {"r²SCAN+rVV10": {"a_b_c_A": [5.253, 4.986, 5.031], "volume_per_cation_site_A3": 32.95, "by_element": {"Sc": {"coordination": 6.3, "bond_A": 2.139, "bader_charge_e": 2.13}, "Hf": {"coordination": 6.6, "bond_A": 2.12, "bader_charge_e": 2.73}, "V": {"coordination": 4.5, "bond_A": 1.821, "bader_charge_e": 2.36}, "O": {"coordination": 3.1, "bond_A": 2.076, "bader_charge_e": -1.32}}, "mean_anion_shifts_from_fluorite_A": {"tetragonal_along_a": 0.385, "polar_along_c": 0.245, "antipolar_along_c": 0.284}}, "gap_eV": {"r²SCAN+rVV10": 1.86, "HSE06": 2.98}}, "uniform_reversal": {"by the tetragonal structure": {"motion": "The threefold oxygens go back through their fluorite sites, and the same layers end polar.", "barrier_meV_per_formula_unit": {"r²SCAN+rVV10": 54.2, "HSE06": 49.0}, "polarisation_uC_per_cm2": {"r²SCAN+rVV10": 45.3, "r²SCAN": 42.9, "PBEsol": 45.9, "LDA": 49.4}, "steepest_slope_as_a_field_there_and_back_MV_per_cm": {"r²SCAN+rVV10": [38.9, 34.6], "PBEsol": [35.5, 30.1], "LDA": [25.5, 27.0]}, "reversed_state's_energy_meV_per_formula_unit": {"r²SCAN+rVV10": 0.5, "r²SCAN": -0.2, "PBEsol": 1.4, "LDA": 4.4}, "no_field": "In r²SCAN the band takes another way, or is too irregular for one.", "r²SCAN+rVV10": {"tetragonal_minimum": "a distorted one, in which only 58% of the Hf and Zr that could have eight bonds keep them", "note": "A structure on the way lies below both polar states, so they're only metastable against it.", "anions'_mean_travel_against_the_cations_A": 0.476, "effective_charge_of_an_anion_over_that_travel_e": -1.96, "images": {"charge_switched_uC_per_cm2": [0.0, 7.1, 15.2, 22.5, 29.9, 37.3, 41.6, 44.7, 46.9, 48.3, 51.2, 55.0, 61.7, 71.5, 79.3, 85.1, 90.7], "energy_meV_per_formula_unit": [0.0, 8.5, 28.1, 47.3, 54.1, 44.7, 28.4, 5.6, -4.8, 5.6, 29.5, 45.0, 50.1, 45.0, 28.2, 10.1, 0.5], "largest_force_left_eV_per_A": 0.07}}, "top": {"r²SCAN+rVV10": {"a_b_c_A": [5.189, 5.036, 5.031], "volume_per_cation_site_A3": 32.87, "by_element": {"Sc": {"coordination": 6.6, "bond_A": 2.166, "bader_charge_e": 2.14}, "Hf": {"coordination": 6.4, "bond_A": 2.119, "bader_charge_e": 2.73}, "V": {"coordination": 4.0, "bond_A": 1.772, "bader_charge_e": 2.34}, "O": {"coordination": 2.9, "bond_A": 2.064, "bader_charge_e": -1.32}}, "mean_anion_shifts_from_fluorite_A": {"tetragonal_along_a": 0.302, "polar_along_c": 0.085, "antipolar_along_c": 0.09}}, "gap_eV": {"r²SCAN+rVV10": 2.31, "HSE06": 3.48}}}, "with the layers changing roles": {"motion": "The spacer layers turn polar as the polar ones turn into spacers. Halfway is the Pbcn structure, or the tetragonal one where the antipolar shift vanishes.", "no_band_to_a_reversed_state": "In r²SCAN+rVV10 the reversed state distorted past our own limits for counting it as that phase, or changed its variant. It ended 0.22 Å rms from the pure polar phase, with 4 atoms over 0.7 Å from its sites, and 17% of the way to the monoclinic phase."}, "across the cation planes": {"motion": "The threefold oxygens go on through a plane of cations, by the Pbcm structure. That moves charge the opposite way to the other two routes.", "barrier_meV_per_formula_unit": {"r²SCAN+rVV10": 125.6, "r²SCAN": 143.6, "PBEsol": 126.1, "LDA": 114.7, "HSE06": 161.6}, "polarisation_uC_per_cm2": {"r²SCAN+rVV10": 77.0, "r²SCAN": 78.6, "PBEsol": 76.6, "LDA": 75.7}, "steepest_slope_as_a_field_there_and_back_MV_per_cm": {"r²SCAN+rVV10": [14.4, 13.0], "r²SCAN": [16.1, 15.0], "PBEsol": [14.9, 12.9], "LDA": [15.0, 11.0]}, "reversed_state's_energy_meV_per_formula_unit": {"r²SCAN+rVV10": 0.7, "r²SCAN": 0.0, "PBEsol": 1.6, "LDA": 4.6}, "r²SCAN+rVV10": {"anions'_mean_travel_against_the_cations_A": 0.782, "effective_charge_of_an_anion_over_that_travel_e": -2.02, "images": {"charge_switched_uC_per_cm2": [0.0, 7.2, 18.0, 31.8, 50.1, 73.7, 99.6, 119.7, 132.8, 146.4, 154.0], "energy_meV_per_formula_unit": [0.0, 9.6, 35.4, 73.7, 107.4, 125.4, 101.8, 64.3, 38.3, 15.3, 0.7], "largest_force_left_eV_per_A": 0.07}}, "top": {"r²SCAN+rVV10": {"a_b_c_A": [5.203, 4.918, 4.975], "volume_per_cation_site_A3": 31.82, "by_element": {"Sc": {"coordination": 5.9, "bond_A": 2.122, "bader_charge_e": 2.12}, "Hf": {"coordination": 6.4, "bond_A": 2.118, "bader_charge_e": 2.72}, "V": {"coordination": 5.4, "bond_A": 1.875, "bader_charge_e": 2.35}, "O": {"coordination": 3.0, "bond_A": 2.071, "bader_charge_e": -1.31}}, "mean_anion_shifts_from_fluorite_A": {"tetragonal_along_a": 0.36, "polar_along_c": 0.615, "antipolar_along_c": 0.616}}, "gap_eV": {"r²SCAN+rVV10": 2.04, "HSE06": 3.14}}}}, "easiest_uniform_route": {"r²SCAN+rVV10": "by the tetragonal structure", "LDA": "by the tetragonal structure", "HSE06": "by the tetragonal structure"}, "lowest_free_path_found": {"search": "PET-MAD relaxed 8 paths, towards 2 reversed states. The one that was kept, by its r²SCAN+rVV10 top, began as the route by the tetragonal structure, taken as a moving front. It has 7 high summits in PET-MAD, of which r²SCAN+rVV10 refined 2.", "barrier_meV_per_formula_unit": {"r²SCAN+rVV10": 26.7, "r²SCAN": 23.5, "PBEsol": 27.3, "LDA": 30.1, "HSE06": 16.2}, "PET-MAD": {"deepest_well_on_the_way_under_both_polar_states_meV_per_formula_unit": 11}, "r²SCAN+rVV10": {"barrier_eV_per_cell": 0.85, "barrier_over_the_lowest_uniform_one": 0.49, "rows_of_oxygen_at_the_top": {"under a fifth of the way": 4, "on their way": 4, "over four fifths of the way": 0}}, "top": {"r²SCAN+rVV10": {"a_b_c_A": [5.245, 5.022, 5.034], "volume_per_cation_site_A3": 33.15, "by_element": {"Sc": {"coordination": 5.7, "bond_A": 2.121, "bader_charge_e": 2.13}, "Hf": {"coordination": 6.2, "bond_A": 2.112, "bader_charge_e": 2.73}, "V": {"coordination": 4.4, "bond_A": 1.799, "bader_charge_e": 2.36}, "O": {"coordination": 2.9, "bond_A": 2.06, "bader_charge_e": -1.32}}, "mean_anion_shifts_from_fluorite_A": {"tetragonal_along_a": 0.359, "polar_along_c": 0.095, "antipolar_along_c": 0.127}}, "gap_eV": {"r²SCAN+rVV10": 2.52, "HSE06": 3.7}}}, "changes": {"from": "HfO2, stress-free", "the barrier to uniform reversal by the tetragonal structure, in meV per formula unit": {"r²SCAN+rVV10": -31.4, "HSE06": -31.2, "methods_agree_on_the_sign": "yes"}, "the barrier to uniform reversal across the cation planes, in meV per formula unit": {"r²SCAN+rVV10": -42.1, "r²SCAN": -38.4, "PBEsol": -44.4, "LDA": -51.5, "HSE06": -38.5, "methods_agree_on_the_sign": "yes"}, "the barrier on the lowest free path found, in meV per formula unit": {"r²SCAN+rVV10": -34.2, "r²SCAN": -41.9, "PBEsol": -32.7, "LDA": -29.6, "methods_agree_on_the_sign": "yes", "note": "The two paths lead to different reversed states, by different routes, which the methods can rank differently."}, "the polarisation that reverses by the tetragonal structure, in μC/cm²": {"r²SCAN+rVV10": -8.6, "r²SCAN": -9.3, "PBEsol": -8.5, "LDA": -7.5, "methods_agree_on_the_sign": "yes"}, "the polarisation that reverses across the cation planes, in μC/cm²": {"r²SCAN+rVV10": 8.8, "r²SCAN": 9.3, "PBEsol": 8.9, "LDA": 8.3, "methods_agree_on_the_sign": "yes"}}, "r²SCAN+rVV10_structure_at_the_top_by_the_tetragonal_structure": {"cell_A": [[10.378, 0.0, 0.0], [0.0, 10.072, 0.0], [0.0, 0.0, 10.062]], "fractional_positions": {"Sc": "0.0030 0.0090 0.0140; 0.5028 0.2423 0.2677; 0.5071 0.4929 0.5166", "Hf": "0.0127 0.0094 0.5048; 0.9989 0.2545 0.2577; 0.9961 0.2523 0.7649; 0.0016 0.5089 0.0038; 0.0106 0.4934 0.5068; 0.0060 0.7577 0.2592; 0.9870 0.7453 0.7563; 0.2441 0.0150 0.2484; 0.2352 0.0026 0.7561; 0.2557 0.2412 0.9954; 0.2695 0.2518 0.5061; 0.2453 0.5053 0.7595; 0.2632 0.7528 0.0124; 0.2545 0.7478 0.5044; 0.5068 0.0040 0.0188; 0.4980 0.9959 0.5142; 0.4988 0.2485 0.7592; 0.5052 0.5041 0.0072; 0.5040 0.7439 0.2632; 0.7429 0.0030 0.2697; 0.7574 0.9967 0.7736; 0.7433 0.2529 0.0158; 0.7567 0.2366 0.5199; 0.7480 0.5000 0.7527; 0.7676 0.7613 0.0190; 0.7565 0.7305 0.5015", "V": "0.2404 0.5033 0.2591; 0.4881 0.7404 0.7677; 0.7311 0.4960 0.2642", "O": "0.1399 0.1408 0.1311; 0.1140 0.1398 0.3787; 0.1479 0.1282 0.6254; 0.1106 0.1356 0.8819; 0.0794 0.3981 0.1484; 0.1678 0.3948 0.3802; 0.1070 0.3759 0.6349; 0.1483 0.3853 0.8889; 0.1704 0.6319 0.1600; 0.0947 0.6404 0.4007; 0.1489 0.6350 0.6456; 0.1042 0.6418 0.8971; 0.1095 0.8858 0.1550; 0.1606 0.8935 0.4051; 0.0774 0.8911 0.6615; 0.1689 0.8933 0.9107; 0.3877 0.1432 0.1264; 0.3628 0.0988 0.3860; 0.3996 0.1351 0.6270; 0.3605 0.1069 0.8782; 0.3236 0.4032 0.1547; 0.4183 0.3473 0.4106; 0.3555 0.3799 0.6520; 0.4045 0.3566 0.9074; 0.4175 0.6437 0.1217; 0.3386 0.5977 0.3724; 0.4033 0.6386 0.6446; 0.3499 0.6077 0.8921; 0.3612 0.8901 0.1383; 0.4105 0.8416 0.4053; 0.3329 0.8843 0.6338; 0.4182 0.8463 0.8917; 0.6401 0.1173 0.1412; 0.6121 0.1299 0.3977; 0.6464 0.1017 0.6436; 0.6043 0.1483 0.8988; 0.5853 0.3734 0.1396; 0.6735 0.3834 0.3838; 0.6107 0.3574 0.6347; 0.6518 0.4001 0.8955; 0.6674 0.6124 0.1383; 0.6022 0.6232 0.3853; 0.6500 0.6128 0.6292; 0.5928 0.6525 0.8798; 0.6106 0.8705 0.1607; 0.6558 0.8841 0.4213; 0.5695 0.8576 0.6840; 0.6659 0.9081 0.9271; 0.8842 0.1459 0.1408; 0.8614 0.1026 0.3961; 0.8988 0.1151 0.6430; 0.8551 0.1270 0.8910; 0.8290 0.3975 0.1674; 0.9197 0.3414 0.4198; 0.8526 0.3616 0.6586; 0.9001 0.3653 0.9124; 0.9217 0.6527 0.1138; 0.8430 0.5928 0.3583; 0.8993 0.6137 0.6202; 0.8479 0.6229 0.8767; 0.8581 0.8869 0.1511; 0.9084 0.8483 0.4081; 0.8217 0.8466 0.6570; 0.9081 0.8701 0.8956"}}, "notes_on_the_results": {"doubts": ["On the free path HSE06 has only a point at the r²SCAN+rVV10 top, and is much lower there. Its own top may lie elsewhere on that path and be higher."]}, "run_times": ["tighter r²SCAN+rVV10 relaxations of the phases in our DFT code, 14 runs (96 atoms): 68 to 108 s each on 8 vCPUs (AMD EPYC 9755).", "one route's r²SCAN+rVV10 relaxations and elastic bands in our DFT code, with starts and steps from PET-MAD, 4 runs (96 atoms): 281 to 1,826 s each on 8 vCPUs (AMD EPYC 9755).", "a search for paths with PET-MAD, and its r²SCAN+rVV10 saddles in our DFT code, 2 runs (96 atoms): 1,797 to 1,948 s each on 16 vCPUs (AMD EPYC 9755, Intel Xeon 6975P-C).", "r²SCAN+rVV10 single points in our DFT code, with a search for lower electronic states and Bader charges (96 atoms): 2,419 s on 8 vCPUs (AMD EPYC 9755).", "the phases, bands and saddle relaxed again in r²SCAN, in our DFT code, with steps from PET-MAD (96 atoms): 2,481 s on 8 vCPUs (AMD EPYC 9755).", "tighter r²SCAN relaxations of the phases in our DFT code (96 atoms): 366 s on 8 vCPUs (AMD EPYC 9755).", "r²SCAN single points in our DFT code, with a search for lower electronic states (96 atoms): 878 s on 8 vCPUs (AMD EPYC 9755).", "the phases, bands and saddle relaxed again in PBEsol, in our DFT code, with steps from PET-MAD (96 atoms): 2,310 s on 8 vCPUs (AMD EPYC 9755).", "tighter PBEsol relaxations of the phases in our DFT code (96 atoms): 258 s on 8 vCPUs (AMD EPYC 9755).", "PBEsol single points in our DFT code, with a search for lower electronic states (96 atoms): 212 s on 8 vCPUs (AMD EPYC 9755).", "the phases, bands and saddle relaxed again in LDA, in our DFT code, with steps from PET-MAD (96 atoms): 2,069 s on 8 vCPUs (AMD EPYC 9755).", "tighter LDA relaxations of the phases in our DFT code (96 atoms): 309 s on 8 vCPUs (AMD EPYC 9755).", "LDA single points in our DFT code, with a search for lower electronic states (96 atoms): 210 s on 8 vCPUs (AMD EPYC 9755).", "HSE06 single points in our DFT code, with a search for lower electronic states (96 atoms): 75 s on one H100.", "r²SCAN+rVV10 single points in our DFT code, with a search for lower electronic states and Berry phases (96 atoms): 2,167 s on 8 vCPUs (AMD EPYC 9755).", "r²SCAN single points in our DFT code, with a search for lower electronic states and Berry phases (96 atoms): 1,897 s on 8 vCPUs (AMD EPYC 9755).", "PBEsol single points in our DFT code, with a search for lower electronic states and Berry phases (96 atoms): 648 s on 8 vCPUs (AMD EPYC 9755).", "LDA single points in our DFT code, with a search for lower electronic states and Berry phases (96 atoms): 602 s on 8 vCPUs (AMD EPYC 9755).", "r²SCAN+rVV10 single points in our DFT code, with a search for lower electronic states (96 atoms): 351 s on 8 vCPUs (AMD EPYC 9755)."]}